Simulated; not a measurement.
{"formula": "Ta3Mn4Ga", "space_group": "P4/mmm", "property": "orbital make-up of the electronic states", "method": {"name": "r²SCAN, with Löwdin's projections of the states", "program": "our DFT code", "known_error": "In our tests on 61 crystals, our DFT code and VASP agreed within 0.05 eV on a centre and 1 point on a share nine times in ten, but another choice of orbitals often changes a share by 10 to 60% of itself, and typically moves a centre by 0.1 eV, or by 0.3 for an early metal's d and 0.7 for a metal's p."}, "notes": ["Our DFT code projects the states on free atoms' orbitals, made orthogonal by Löwdin's method, and our own script averages over energy, so counts and shares are approximate.", "A shell's centre is the mean energy of the middle 80% of its filled states, over all its element's atoms, and its marks are the means around their 10% and 90% points. Its count includes its share of the bonds, so a formally empty shell has one too.", "Energies are from the Fermi level, and states are counted down to −12 eV, or −17 for Ta 5d, Ga 4s and Ga 4p. A shell may have gaps between its marks, so its centre is a mean and needn't be a level. Weight in a distant band can pull a mark far out, and the centre too.", "Densities of states are of both spins, and are converged to about 5%, except beside narrow peaks and in dips. Those at the Fermi level are averaged over about 0.1 eV, so beside a steep edge they take in its tail.", "The rest of the states lies in shells that aren't named, such as most elements' outer s, or in no orbital, as between the atoms. Most metals' empty p shells aren't projected on, so their neighbours' counts and shares take in part of that weight.", "These states are calculated without spin–orbit coupling, which would split Ta 5d.", "The remaining notes are on the crystal's structure and ground state.", "r²SCAN can give a metal moments that are too large, or that the real one lacks, and can choose the wrong order.", "r²SCAN's large moments on Mn made several metals' volumes over 5% too large in our tests."], "caution": "The crystal's structure or ground state is in some doubt; see the notes after the results.", "structure": {"cell": {"a": 3.061, "c": 12.425}, "sites": [["Ta", "1a", 0, 0, 0], ["Ta", "2g", 0, 0, 0.2437], ["Mn", "2h", 0.5, 0.5, 0.1231], ["Mn", "2h", 0.5, 0.5, 0.3784], ["Ga", "1b", 0, 0, 0.5]], "relaxed_in": "r²SCAN", "starting_structure": "a calculated one from the Alexandria database"}, "values": {"filled_shells": {"Ta 5d": {"electrons_per_atom": 4.0, "centre_eV": -2.81, "lower_mark_eV": -4.7, "upper_mark_eV": -1.0}, "Mn 3d": {"electrons_per_atom": 5.8, "centre_eV": -2.41, "lower_mark_eV": -4.2, "upper_mark_eV": -1.0}, "Ga 4s": {"electrons_per_atom": 1.2, "centre_eV": -7.29, "lower_mark_eV": -9.9, "upper_mark_eV": -2.8}, "Ga 4p": {"electrons_per_atom": 2.7, "centre_eV": -3.64, "lower_mark_eV": -7.6, "upper_mark_eV": -0.8}}, "states_at_the_fermi_level_per_eV_per_atom": 0.32, "mean_states_per_eV_per_atom_in_ranges_from_the_fermi_level": {"−1.5 to 0 eV": 0.79, "−0.3 to 0 eV": 0.36, "0 to 0.3 eV": 0.33, "0 to 1.5 eV": 1.03}, "shares_at_the_fermi_level_percent": {"Mn 3d": 46, "Ta 5d": 32, "Ga 4p": 7, "Ga 4s": 2, "the rest": 14}, "states_at_the_fermi_level_per_eV_per_atom_of_its_element": {"Ta 5d": 0.27, "Mn 3d": 0.29, "Ga 4s": 0.045, "Ga 4p": 0.18}}, "ground_state": {"method": "r²SCAN", "program": "our DFT code", "energy_above_hull_meV_per_atom": 64, "magnetic_order": "ferromagnetic", "kind_of_order_is_decided_in_this_method": false}, "notes_on_the_results": {"notes": ["Within 1.5 eV of the Fermi level the density of states, per eV and atom and averaged over about 0.1 eV, is highest (1.79) at +1.00 eV. Within 1.5 eV of the Fermi level it is lowest (0.32) at +0.10 eV.", "The remaining notes are on the crystal's structure and ground state.", "The magnetic order is undecided, since the lowest states are too close to rank with confidence."]}, "run_times": {"this_property": ["Our DFT code, r²SCAN single point with density of states (8 atoms, 432 k-points, 2,646-point k-mesh for the density of states, spin-polarised): 33 s on 16 vCPUs (AMD EPYC)."]}}